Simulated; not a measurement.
{"formula": "Cu3AsS4", "space_group": "I-42m", "property": "point defect", "of": {"defect": "Cu vacancy", "site": ["Cu", "2a", 0, 0, 0]}, "method": {"name": "r²SCAN supercell at one k-point, searched from several starting structures in PBEsol, corrected for its size, and set against HSE06's band edges", "program": "VASP 6.6.1, with our DFT code for the band edges and the permittivity, and pydefect 0.10.1 for the correction", "known_error": "This sort of defect wasn't checked systematically, but donors' levels deeper than 0.1 eV were 0.4 eV from measured ones on average, and anion vacancies' 0.6 eV; formation energies were 0.5 eV off for Schottky and Frenkel pairs, nearly all in halides, and a like calculation of neutral oxygen vacancies was 0.8 eV off; those tests had no host whose gap r²SCAN closes."}, "notes": ["The remaining notes are on the crystal's structure and ground state.", "r²SCAN puts Cu's and Ag's filled d levels too high, so such a compound's gap is typically 0.6 to 1.1 eV too narrow, and can close."], "caution": "Some of these results are doubtful; see the notes after them.", "values": {"host_band_gap_eV": 0.73, "stable_charges": [0, -1], "transition_levels": [{"charges": "0/-1", "above_valence_band_eV": 0.03, "below_conduction_band_eV": 0.7, "kind": "shallow acceptor"}], "formation_energy_with_fermi_level_at_valence_band_top_eV": {"0": 0.52, "-1": 0.55}, "formation_energy_with_fermi_level_in_mid_gap_eV": 0.18, "growth_for_these_energies": {"favours_the_defect": "most", "chemical_potentials_from_elements_at_0_K_eV": {"Cu": -0.58}, "in_equilibrium_with": ["the phases into which the crystal would decompose, in its place", "elemental S", "solid Cu₉As₄S₁₂ (structure by analogy)"]}}, "structure": {"cell": {"a": 5.259, "c": 10.481}, "sites": [["Cu", "2a", 0, 0, 0], ["Cu", "4d", 0, 0.5, 0.25], ["As", "2b", 0, 0, 0.5], ["S", "8i", 0.2531, 0.2531, 0.1258]], "relaxed_in": "r²SCAN", "starting_structure": "a calculated one from the Materials Cloud three-dimensional crystals database, as copied in the data set Massive Atomic Diversity"}, "ground_state": {"method": "r²SCAN", "program": "our DFT code", "energy_above_hull_meV_per_atom": 22, "magnetic_order": "none"}, "notes_on_the_results": {"notes": ["Charges from +1 to −1 were calculated, in a supercell of 48 atoms whose images lie 9.8 Å apart. There, at one mean-value k-point, away from Γ, VASP relaxed seven defect structures with PBEsol, and then, with r²SCAN, the best at each charge that the defect held. A relaxation stops, often at its first step in the second functional, once it is predicted to gain under 4 meV more in the first or 8 meV in the second, and that gain is counted. One that runs out of steps may have up to 50 meV left. The size correction (after Kumagai and Oba) uses a static permittivity of 15.9 to 16.4 by axis, from our DFT code's perturbation theory with r²SCAN. That functional gives this crystal next to no gap, so the permittivity is a rough one, from a coarse k-mesh that avoids the points of high symmetry. Of two sites it is on the one that is lowest at a charge of −1, by 0.07 eV in PBEsol. Its other charges were started only there, and on another site its levels may differ.", "Aligned by the mean electrostatic potential, HSE06's valence-band top lies 0.61 eV below r²SCAN's, and its conduction-band bottom 0.10 eV above r²SCAN's, whose gap is 0.01 eV with the supercell's settings. Since its bands meet or nearly do, r²SCAN's edges needn't be the same states as HSE06's, so whatever rests on them is rough. Unless it is said below, a deep level stays put while those edges move, so its depth changes by that edge's shift.", "The level (0/−1) is shallow: no deeper state of its hole was found by a search that began in PBEsol, and a hydrogen-like model with a calculated band mass of 0.5 free-electron masses binds it by roughly 0.026 eV.", "At a charge of −1, its 4 nearest S (at first 2.30 Å away) move by under 0.05 Å on average.", "These energies put the crystal 22 meV per atom above its competing phases of other formulas, which is within the functional's error, so it is taken as level with them, which narrows the chemical potentials' range or fixes them.", "With the Fermi level less than 0.18 eV below the conduction-band bottom its energy is below zero, so it would form until it had pushed the Fermi level back.", "With so narrow a gap in r²SCAN the bands are far from parabolic, so the band mass is rough, and so is a shallow level's depth."]}, "run_times": {"this_property": ["Our DFT code, r²SCAN single point, 2 runs (8 atoms): 7 s (75 k-points) and 11 s (245 k-points) on 4 vCPUs (AMD EPYC).", "Our DFT code, r²SCAN single point with band energies, 3 runs (8 atoms, 147 k-points): from 12 s (bands at 4 k-points) to 22 s (bands at 90 k-points) on 4 vCPUs (AMD EPYC), summing to 47 s.", "Our DFT code, r²SCAN single point with band energies (8 atoms, 147 k-points, bands at 463 k-points): 17 s on 16 vCPUs (AMD EPYC).", "Our DFT code, HSE06 single point with band energies, 2 runs (8 atoms, 5×5×5 k-mesh): 54 s (bands at 3 k-points) and 58 s (bands at 4 k-points) on 16 vCPUs (AMD EPYC).", "Our DFT code, HSE06 single point (8 atoms, 5×5×5 k-mesh): 28 s on 16 vCPUs (AMD EPYC).", "Our DFT code, r²SCAN DFPT permittivity and Born charges with their ground state (8 atoms, 75 k-points): 3.4 min on 4 vCPUs (AMD EPYC).", "Our DFT code, r²SCAN DFPT Γ-point phonons with their ground state (8 atoms, 75 k-points): 24 min on 4 vCPUs (AMD EPYC).", "pydefect, finite-size charge corrections, 6 runs: 2 s each on 4 vCPUs (AMD EPYC), summing to 12 s.", "Its runs, timed or not, include those on the perfect crystal, and any on an element, but not those behind its hull of competing phases."]}}